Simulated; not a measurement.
{"formula": "BaPtZnIn2", "space_group": "P4/nmm", "property": "electric field gradients and quadrupole couplings", "method": {"name": "r²SCAN", "program": "dft", "known_error": "These runs use's own PAW data, which differ from the ground state's."}, "notes": ["The gradients are for atoms at rest. Vzz is the tensor's principal value of largest size. A coupling is the size of eQVzz/h, for the isotope's tabulated quadrupole moment Q (Stone, IAEA, INDC(NDS)-0833, 2021). A site's number counts its element's sites in the structure's order.", "Spin–orbit coupling is left out, which can move the gradients at and beside Pt and In. In our tests it moved some heavy elements' by next to nothing, and Bi's in Bi₂Se₃ by over half.", "We haven't compared a gradient at Pt with measurement, so the known error doesn't cover it."], "caution": "Some of these results are doubtful; see the notes after them.", "structure": {"origin_choice": 2, "cell": {"a": 4.736, "c": 11.169}, "sites": [["Ba", "2c", 0.25, 0.25, 0.2478], ["Pt", "2c", 0.25, 0.25, 0.6249], ["Zn", "2a", 0.75, 0.25, 0], ["In", "2b", 0.75, 0.25, 0.5], ["In", "2c", 0.25, 0.25, 0.8682]], "relaxed_in": "r²SCAN", "starting_structure": "a calculated one from the Open Quantum Materials Database"}, "values": {"sites": {"Ba": {"Vzz_1e21_V_per_m2": 6.05, "asymmetry": 0.0, "isotope": "137Ba", "quadrupole_coupling_size_MHz": 34.5, "highest_NQR_line_MHz": 17.3}, "Pt": {"Vzz_1e21_V_per_m2": -7.88, "asymmetry": 0.0, "Vzz_axis": "along c (towards a neighbouring In)"}, "Zn": {"Vzz_1e21_V_per_m2": -1.77, "asymmetry": 0.0, "isotope": "67Zn", "quadrupole_coupling_size_MHz": 5.23, "highest_NQR_line_MHz": 1.57}, "In1": {"Vzz_1e21_V_per_m2": 2.26, "asymmetry": 0.0, "isotope": "115In", "quadrupole_coupling_size_MHz": 42.2, "highest_NQR_line_MHz": 7.03}, "In2": {"Vzz_1e21_V_per_m2": -2.78, "asymmetry": 0.0, "isotope": "115In", "quadrupole_coupling_size_MHz": 51.9, "highest_NQR_line_MHz": 8.65}}}, "ground_state": {"method": "r²SCAN", "program": "dft", "energy_above_hull_meV_per_atom": 55, "magnetic_order": "none"}, "notes_on_the_results": {"notes": ["By Löwdin's projections in the DFT code, Pt's d orbitals hold 9.13 electrons, and dxy + dx²−y² − (dxz + dyz)/2 − dz² is 0.00, with z along the axis of Vzz. These counts move charge from anions to cations, so they compare only between sites with like neighbours, and to about 0.03 electron. A positive imbalance makes Vzz more positive, but uneven p orbitals, which aren't counted, often outweigh it.", "The gradient at Pt is what is left of large parts that cancel.", "At Ba, Zn, In1 and In2, a coarser mesh of k-points may change the gradient by up to a quarter, or by 0.04 × 10²¹ V/m² where it is small."]}, "run_times": {"this_property": ["r²SCAN single point with electric field gradients (10 atoms, 1,620 k-points): 94 s on 4 vCPUs (Intel Xeon).", "r²SCAN single point with electric field gradients on a coarser k-mesh as a check (10 atoms, 768 k-points): 59 s on 4 vCPUs (Intel Xeon).", "r²SCAN single point (10 atoms, 384 k-points): 33 s on 4 vCPUs (AMD EPYC).", "Together these used 12 vCPU-minutes."]}}